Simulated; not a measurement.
{"formula": "CdNpO4", "space_group": "Cmmm", "property": "magnetic ground state among collinear orders", "method": {"name": "r²SCAN", "program": "dft", "known_error": "On compounds of Ce, Yb and the actinides in our tests, it told rightly whether a magnet has a net moment or is an antiferromagnet in 29 of 41, and gave moments to 30 of 43 that have no magnetic order."}, "notes": ["The moments are spins alone, and a site's is that within a sphere whose radius is about 0.4 of its atom's shortest bond.", "A label such as O1 counts that element's sites, in the structure's order.", "The values with spin–orbit coupling rest on a further run, with no atom moved and the spins started along c. All the others leave it out. A small change in an actinide's spin doesn't show that the coupling matters little.", "A partly filled 5f shell has several states in r²SCAN, and a calculation can end in one that is up to 0.1 eV per atom above the lowest, with another gap and another ranking of the magnetic orders.", "The moments on neptunium are the spins alone, without the orbital moment, which opposes the spin and is usually as large or larger. The real moments on neptunium, and their order, may be quite different, or they may vanish.", "r²SCAN puts the filled 5f levels of neptunium too high and the empty ones too low, so the real gap may be much wider than r²SCAN's, as it was by 1.5 to 2 eV in our tests of three dioxides.", "With spin–orbit coupling a gap in r²SCAN is usually too narrow, so it needn't be nearer the real one than the gap without."], "caution": "Some of these results are doubtful; see the notes after them.", "structure": {"cell": {"a": 6.839, "b": 7.054, "c": 3.493}, "sites": [["Cd", "2a", 0, 0, 0], ["Np", "2c", 0.5, 0, 0.5], ["O", "4h", 0.2192, 0, 0.5], ["O", "4i", 0, 0.3195, 0]], "relaxed_in": "r²SCAN", "starting_structure": "a calculated one, made by putting other elements into a structure from the Materials Project or the Crystallography Open Database and relaxing it with the learned potential PET-OMat"}, "values": {"magnetic_order": "antiferromagnetic", "kind_of_order_is_decided_in_this_method": true, "net_moment_μB_per_formula_unit": 0.0, "site_moments_μB": {"Np": [0.94, -0.94], "O1": [0.04, -0.04]}, "with_spin_orbit": {"sizes_of_spin_moments_μB": {"Np": 0.86}}, "without_it_on_the_same_k_points": {"sizes_of_spin_moments_μB": {"Np": 0.94}}, "list_of_orders": [{"order": "spins opposed in all of the Np–Np pairs at 3.49 Å, half at 4.91 Å, all at 6.84 Å and none at 7.05 Å", "energy_meV_per_magnetic_atom": -7.2}, {"order": "the ground state's order (spins opposed in all of the Np–Np pairs at 3.49 Å, half at 4.91 Å, all at 6.84 Å and all at 7.05 Å)", "energy_meV_per_magnetic_atom": -6.9}, {"order": "spins opposed in all of the Np–Np pairs at 3.49 Å, half at 4.91 Å, none at 6.84 Å and all at 7.05 Å", "energy_meV_per_magnetic_atom": -6.5}, {"order": "spins opposed in all of the Np–Np pairs at 3.49 Å, none at 4.91 Å, none at 6.84 Å and none at 7.05 Å", "energy_meV_per_magnetic_atom": -6.5}, {"order": "parallel spins", "energy_meV_per_magnetic_atom": 0}]}, "ground_state": {"method": "r²SCAN", "program": "dft", "energy_above_hull_meV_per_atom": 0}, "notes_on_the_results": {"notes": ["By their coarse meshes of k-points, the list's energies can be several meV off.", "Spins are opposed in all of the Np–Np pairs at 3.49 Å and in half at 4.91 Å. The spins form alternating (111) layers, 2.8 Å apart.", "This is the lowest state found from ten collinear starts. The list's distances and energies, per Np, are from rougher runs with fewer k-points, on the structure relaxed from parallel spins. With the full k-points, and relaxed only where that promised a gain, this state lies 6.9 meV per Np below parallel spins. Relaxing this order promised next to no gain, so its structure is the one to which the parallel start relaxed. The list leaves out further states, from −6.2 up."]}}